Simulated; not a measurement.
{"formula": "TaRu2Rh", "space_group": "P4/mmm", "property": "band gap", "method": {"name": "HSE06, without phonons or spin–orbit coupling", "program": "dft", "known_error": "In our tests HSE06 closed several narrow gaps, of up to 0.3 eV, and an optical one of 0.75 eV. A zero can also be false where the real crystal has a lower symmetry."}, "values": {"band_gap_eV": 0.0, "band_gap_with_spin_orbit_eV": null}, "structure": {"cell": {"a": 3.855, "c": 3.895}, "sites": [["Ta", "1a", 0, 0, 0], ["Ru", "2e", 0, 0.5, 0.5], ["Rh", "1c", 0.5, 0.5, 0]], "relaxed_in": "r²SCAN", "starting_structure": "a calculated one from the Alexandria database"}, "ground_state": {"method": "r²SCAN", "program": "dft", "energy_above_hull_meV_per_atom": 40, "band_gap_eV": 0.0, "band_gap_with_spin_orbit_eV": 0.0, "magnetic_order": "none"}, "notes_on_the_results": {"notes": ["HSE06 with spin–orbit coupling wasn't run, since so plain a metal would have no gap with it either."]}, "run_times": {"this_property": ["HSE06 single point with band energies (4 atoms, 250 k-points, bands at 8 k-points): 11 s on 16 vCPUs (AMD EPYC)."]}}